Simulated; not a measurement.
{"formula": "LiPbTiF6", "space_group": "Cc", "property": "refractive index and optical absorption", "method": {"name": "r²SCAN+U by independent particles, moved to HSE06's gap, without excitons, local fields, phonons or spin–orbit coupling", "program": "dft", "known_error": "We have no test on magnets, and in our tests on 54 other crystals with direct gaps over 1.2 eV, it missed the refractive index measured below the gap by 3% on average."}, "notes": ["In a magnet one shift for all transitions is crude, and those within an ion's own shell, which colour many such crystals, are missing. If p, d or f levels of Pb form a band edge, spin–orbit coupling mixes them, which can brighten a weak or forbidden transition, though not one that parity forbids.", "Spin–orbit coupling, which is left out, narrows the band gap by an estimated 0.12 eV, and may move the onsets by as much.", "The onsets share the error of HSE06's gap. In our tests on 44 magnetic insulators of 3d metals, HSE06 missed the measured gap, mostly an edge of absorption, by 0.7 eV on average, and was usually too wide.", "Coordinates of k are in the reciprocal axes of the conventional cell.", "The remaining notes are on the crystal's structure and ground state.", "In our tests on five chlorides and bromides, the gap in r²SCAN with a U was up to 1.5 eV too narrow. We have tested no fluoride, whose gap may be several eV too narrow.", "With spin–orbit coupling a gap in r²SCAN+U is usually too narrow, so it needn't be nearer the real one than the gap without.", "r²SCAN+U can choose the wrong magnetic order, or give one to a crystal that really has none.", "A U can give moments to a compound with one d electron that really has none, as it does the metal SrVO₃, and VO₂, whose ions really pair.", "With a U, an order of the d orbitals can distort a crystal far more than it really does."], "caution": "The crystal's structure or ground state is in some doubt; see the notes after the results.", "values": {"refractive_index_at_long_wavelengths": 1.59, "electronic_permittivity": 2.54, "refractive_index_at_589_nm": 1.61, "refractive_index_at_589_nm_by_polarisation": {"at 9° from a": 1.61, "along b": 1.61, "nearly perpendicular to the ab plane": 1.62}, "birefringence_at_long_wavelengths": 0.013, "birefringence_at_589_nm": 0.014, "abbe_number": 44, "onset_of_direct_absorption_at_1_per_μm_eV": 3.36, "onset_above_band_gap_eV": 0.07, "onset_of_direct_absorption_at_10_per_μm_eV": 6.67, "direct_absorption_at_589_nm_per_μm": 0, "efficiency_of_an_ideal_solar_cell_0.5_μm_thick_by_direct_absorption_percent": 0.6}, "structure": {"cell": {"a": 5.301, "b": 9.093, "c": 10.542, "beta": 90.27}, "sites": [["Li", "4a", 0, 0.1708, 0], ["Pb", "4a", 0.0121, 0.4985, 0.7498], ["Ti", "4a", 0.006, 0.1657, 0.4998], ["F", "4a", 0.1339, 0.0044, 0.6003], ["F", "4a", 0.1863, 0.314, 0.6074], ["F", "4a", 0.1907, 0.319, 0.1044], ["F", "4a", 0.3177, 0.1813, 0.3952], ["F", "4a", 0.3301, 0.19, 0.8984], ["F", "4a", 0.3702, 0.499, 0.393]], "relaxed_in": "r²SCAN+U (U = 1.4 eV on Ti)", "starting_structure": "a calculated one from the Alexandria database"}, "ground_state": {"method": "r²SCAN+U", "program": "dft", "energy_above_hull_meV_per_atom": 9, "magnetic_order": "ferromagnetic", "kind_of_order_is_decided_in_this_method": false}, "notes_on_the_results": {"notes": ["Every transition is moved up by 1.25 eV, which makes the least direct gap 3.30 eV, as in HSE06. That is also its band gap, to within 0.02 eV.", "The transition across r²SCAN+U's least direct gap, at the zone-boundary point k = (0, 1, 0), is forbidden or nearly so: its Kane energy 2|p|²/m is under 0.01 eV. No transition at that point up to 3.0 eV higher has a mean Kane energy of 1 eV.", "The polarisations' onsets lie close together: their spread, from where one reaches 1 per μm to where all do, is 0.02 eV.", "Up to 10 eV, the mean ε₂, smoothed by 0.1 eV, has peaks of 0.61 at 6.8 eV and 3.7 at 8.6 eV.", "The remaining notes are on the crystal's structure and ground state.", "The crystal's relaxation began in space group P-31c with 18 atoms in the primitive cell, and didn't keep that symmetry.", "The magnetic order is undecided, since the lowest states are too close to rank with confidence."]}, "run_times": {"this_property": ["HSE06 single point with band energies (18 atoms, 30 k-points, bands at 7 k-points, spin-polarised): 1.7 min on 16 vCPUs (Intel Xeon).", "r²SCAN+U single point with independent-particle optics (18 atoms, 144 k-points, 137 bands, k·p interpolation between the k-points, spin-polarised): 3.1 min on 16 vCPUs (Intel Xeon).", "r²SCAN+U single point with independent-particle optics (18 atoms, 144 k-points, 1 k-point for the optics, 36 empty bands, spin-polarised): 72 s on 16 vCPUs (Intel Xeon).", "Together these used 95 vCPU-minutes."]}}